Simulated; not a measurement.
{"formula": "ScCo4Si2", "space_group": "P4_2/mnm", "property": "plasma frequency and Fermi velocity", "method": {"name": "r²SCAN", "program": "The DFT code and BoltzTraP2 26.3.1", "known_error": "In our tests on 28 metals, its plasma frequencies missed the measured ones by 13% in the median and were mostly too high, most of all in the magnets Fe and FeSn, at 1.7 and 2.6 times the measured."}, "notes": ["BoltzTraP2 interpolated the bands from 768 irreducible k-points. The sums over the Fermi surface are at 300 K, without spin–orbit coupling. The plasma frequency is Drude's, unscreened. All electrons are taken to have one mean free path λ, which isn't calculated. Correlations that make electrons heavier are left out.", "These are the figures of the magnetic order that is given, and can change much with that order.", "The remaining notes are on the crystal's structure and ground state.", "r²SCAN puts the magnetic metals Cr, Fe and Co too low in energy beside many of their compounds, so one that has been made can seem unstable, most of all where that element is among its competing phases.", "r²SCAN can give a metal moments that are too large, or that the real one lacks, and can choose the wrong order."], "values": {"plasma_frequency_eV": 2.97, "rms_fermi_velocity_1e5_m_per_s": 2.56, "resistivity_times_mean_free_path_1e-16_ohm_m2": 17.4, "lowest_plasma_frequency_eV": 2.7, "highest_plasma_frequency_eV": 3.44, "resistivity_times_mean_free_path_along_best_axis_1e-16_ohm_m2": 13.7, "resistivity_times_mean_free_path_along_worst_axis_1e-16_ohm_m2": 20.2, "spin_polarisation_of_current_percent": 59}, "structure": {"cell": {"a": 6.828, "c": 3.777}, "sites": [["Sc", "2a", 0, 0, 0], ["Co", "8i", 0.1511, 0.5943, 0], ["Si", "4f", 0.2848, 0.2848, 0]], "relaxed_in": "r²SCAN", "starting_structure": "a calculated one, made by putting other elements into a structure from the Materials Project or the Crystallography Open Database and relaxing it with the learned potential PET-OMat"}, "ground_state": {"method": "r²SCAN", "program": "dft", "energy_above_hull_meV_per_atom": 61, "magnetic_order": "ferromagnetic"}, "notes_on_the_results": {"notes": ["The plasma frequency is 2.70 eV in the ab plane and 3.44 along c, with a root mean square of 2.97.", "The resistivity times λ is 20.2 × 10⁻¹⁶ Ω m² in the ab plane and 13.7 along c, with a harmonic mean of 17.4.", "The mean plasma frequency is 2.65 eV for the majority spin and 1.34 eV for the minority spin, which add in squares. In these sums the two spins have 0.24 and 0.41 states per eV and atom, with root-mean-square velocities of 3.77 and 1.46 × 10⁵ m/s. With one relaxation time, the current's spin polarisation is 59%, in favour of the majority spin."]}, "run_times": {"this_property": ["r²SCAN single point with band energies, 8 runs (14 atoms, 504 k-points, spin-polarised): from 20 s (bands at 54 k-points) to 36 s (bands at 320 k-points) on 16 vCPUs (AMD EPYC), summing to 3.7 min.", "BoltzTraP2, band interpolation and Boltzmann transport, 4 runs (14 atoms): from 6 s (22 bands, 54 irreducible k-points) to 13 s (22 bands, 768 irreducible k-points) on 4 vCPUs (Intel Xeon), summing to 34 s.", "Together these used 61 vCPU-minutes."]}}